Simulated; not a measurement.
{"formula": "Mg8Au3Sn2", "space_group": "Cmmm", "property": "optical response and colour of a metal", "method": {"name": "r²SCAN", "program": "dft", "known_error": "In our tests on 21 metals, its reflectance near 633 nm missed the measured one by 4 percentage points in the median, but by 19 to 28 in copper, TiN and AuAl₂, and in an earlier test by 38 in VN."}, "notes": ["The spectrum is that of independent particles, without local fields or spin–orbit coupling. The free electrons' damping isn't calculated, but taken as 0.1 eV. The transitions between bands are smeared by 0.1 eV, and their lifetimes, which would smooth peaks and dips, are left out.", "A reflectance is a flat surface's at normal incidence, and the colour is that of its mirror reflection in daylight. They and ε are means over polarisations. The film is free-standing and has that mean ε, and the sunlight is AM1.5G. The sphere is far smaller than the wavelength, and a value for a range is a mean over photon energy. The dip is the lowest clear local minimum from 390 to 750 nm, and its place is only rough.", "r²SCAN puts the filled d bands of Au too high, so any transitions from them begin too low, in a true metal by some tenths of an eV.", "The lowest plasmon is taken as the first energy at which ε₁ rises through zero with an ε₂ under 2, or under 5 if that zero is sharp. The strongest peak of energy loss can lie far higher. Over 8 eV ε₁ often grazes zero, so the plasmon can be many eV wide, and another zero could have counted. Its energy hasn't been tested against measurement."], "structure": {"cell": {"a": 9.21, "b": 13.65, "c": 4.606}, "sites": [["Mg", "4i", 0, 0.1131, 0], ["Mg", "4i", 0, 0.3758, 0], ["Mg", "8q", 0.2485, 0.3808, 0.5], ["Au", "2c", 0.5, 0, 0.5], ["Au", "4g", 0.2535, 0, 0], ["Sn", "4j", 0, 0.2422, 0.5]], "relaxed_in": "r²SCAN", "starting_structure": "a calculated one from the Alexandria database"}, "values": {"unscreened_plasma_energy_of_free_electrons_eV": 4.18, "least_unscreened_plasma_energy_over_polarisations_eV": 3.5, "polarisation_of_plasmon_and_onset": "along b", "lowest_plasmon_eV": 10.53, "interband_onset_eV": null, "reflectance_percent": {"450 nm": 58, "550 nm": 50, "633 nm": 55, "650 nm": 57}, "permittivity_at_633_nm": {"ε1": -4.1, "ε2": 16}, "dip_in_reflectance": {"wavelength_nm": 540, "reflectance_percent": 50}, "interband_ε2": {"0.5 eV": 46, "0.75 eV": 39, "1 eV": 46, "1.25 eV": 31, "1.5 eV": 22, "2 eV": 15, "3 eV": 16, "5 eV": 3.6}, "plasmonic_quality_−ε1/ε2_at_633_nm": 0.25, "colour_CIELAB": {"L*": 77, "a*": 5, "b*": -6, "C*": 8}, "sunlight_absorbed_by_an_opaque_piece_percent": 38, "daylight_through_a_10_nm_film_percent": 27, "width_of_hyperbolic_range_eV": 0.0, "absorption_of_a_small_sphere_in_water_um2_per_um3": {"400 to 700 nm": 15, "700 to 1350 nm": 5.4}, "mean_interband_ε2_from_800_to_2500_nm": 37}, "ground_state": {"method": "r²SCAN", "program": "dft", "energy_above_hull_meV_per_atom": 61, "magnetic_order": "none"}, "notes_on_the_results": {"notes": ["The free electrons' plasma energy is 4.18 eV (3.5 along a, 4.5 along b and 4.5 along c). The plasmon is given for light polarised along b, where the crystal conducts best. With the transitions between bands, the lowest plasmon lies at 10.53 eV, where that polarisation's ε₁ rises through zero and ε₂, with the free electrons' part, is 0.73.", "Up to 8 eV, the mean ε₂ of the transitions between bands has local peaks of 49 at 0.9 eV and 19 at 2.7 eV. For light polarised along b, the ε₂ of the transitions between bands is already over 1 at 0.3 eV, the lowest energy that is looked at, so no onset is given. A clear window, in which it stays under 1 just above the plasmon, is looked for only where the plasmon lies under 5 eV.", "At 633 nm, by axis, ε is −3.5 + 16i along a, −7.6 + 18i along b and −1.1 + 14i along c. Depending on the polarisation, it reflects 55% along a, 62% along b and 49% along c, a contrast of 12 points by the unrounded values.", "The absorption of a small sphere of it in water has no strong, clear peak between 0.5 and 5 eV, but rises to 147 μm² per μm³ by 5 eV. The sphere's plasmon needs ε₁ near −3.5 and a small ε₂.", "From 2.01 eV to 2.65 eV, ε₁ is negative for one polarisation and positive for another, and that is the widest of several such stretches. But to count as hyperbolic it has to be larger in size than ε₂ in both, and no such range is 0.05 eV wide. Within that stretch it comes nearest at 2.52 eV, where ε is −2.4 + 19i along a, −3.8 + 19i along b and 3.0 + 18i along c."]}, "run_times": {"this_property": ["r²SCAN single point with independent-particle optics (13 atoms, 224 k-points, 112-point k-mesh for the optics, 166 bands, k·p interpolation between the k-points): 3.0 min on 4 vCPUs (Intel Xeon)."]}}